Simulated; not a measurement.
{"material": "amorphous SiO₂/largely crystalline HfO₂ with an oxide layer of 75% Ce and 25% Dy", "family": "dipole layers between amorphous silica and largely crystalline hafnia", "design": {"dopant": "Ce", "codopant": "Dy", "share": 25}, "added_cations_1e14_per_cm2": {"Ce": 5.44, "Dy": 1.81}, "method": "Learned potentials made this structure. NEP89 quenched the two films, and PET-MAD relaxed them, and then, with every mass set to 25 u, melted the middle of the stack at 5000 K, held it at 3200 K for 4.5 ps, cooled it to 1400 K in 9 ps and then to 100 K, and relaxed it. r²SCAN in our DFT code at 500 eV (PAW, Γ point, dipole correction) then relaxed it for up to 12 steps, towards 0.12 eV/Å. Atoms tagged 0 stayed where the potentials put them, and those tagged 2 moved as one body. The undoped stacks' and crystalline oxides' values were calculated beforehand in our DFT code, with the same PAW files. A threshold shift is the vacuum step of a blank, which is the same stack with a layer of HfO₂, less this stack's. The learned potential is poor for open 4f shells, so it melted Y in place of Dy, and only the DFT relaxation tells the two apart. There Dy is trivalent, with its 4f electrons held in the core, so their levels are left out of the gap.", "check_against_measurements": "This method missed its check: for six elements, differences between mean shifts were 0.32 V off, where 0.25 was allowed and predicting no change gives 0.44. That supports a large change's direction, and not its size. The other quantities are unchecked. No measured shift was compared for Ce. Measured with Dy alone, in other stacks: about −0.25 V from a 1 nm cap, of which an unknown share reached the interface (Van Elshocht et al., Journal of Vacuum Science and Technology B 27, 209, 2009).", "limits": "There is no silicon channel, gate metal or fixed charge, and the layer was put at the interface by hand. The potentials have no explicit long-range electrostatics. PET-MAD's energies favour large dipoles more than r²SCAN's do, so it probably exaggerates differences between layers. The slab's free faces can set its gap. The melt's height is fixed by an assumed volume for each oxide, which the added thickness mostly repeats.", "note": "This is one small glass. Its step scatters from glass to glass by 0.6 to 1.2 V, depending on the layer, so only the mean of many is a prediction. A state's shares are as our DFT code divides it among the atoms, and another division would give other shares.", "caution": "Some of these results are doubtful; see the notes after them.", "zero_of_the_shifts": "The blank only adds HfO₂ to HfO₂, which should shift nothing, yet its vacuum step lies 0.26 ± 0.05 V from that of the stack with no layer, for an unknown cause. So the zero of these shifts is unsure by about that much, and those from the blank were mostly more negative than the measured ones.", "threshold_shift_of_all_cells_V": {"mean": -0.391, "standard_error": 0.057, "cells": 126, "mean_from_the_stack_with_no_layer": -0.13}, "r2SCAN": {"vacuum_step_hafnia_less_silica_eV": -0.309, "slab_gap_eV": 1.298, "highest_filled_state_shares": {"O": 0.95, "Si": 0.0, "Hf": 0.05, "Ce": 0.0, "Dy": 0.0}, "lowest_empty_state_shares": {"O": 0.03, "Si": 0.0, "Hf": 0.0, "Ce": 0.96, "Dy": 0.0}, "threshold_shift_V": -1.513, "largest_force_left_eV_per_angstrom": 0.147, "dopants": {"Ce": {"effective_coordination_number": 4.95, "oxygen_bond_angstrom": 2.226, "share_of_its_oxygens_on_Si": 0.27, "share_of_its_oxygens_on_Hf": 0.73}, "Dy": {"effective_coordination_number": 5.04, "oxygen_bond_angstrom": 2.225, "share_of_its_oxygens_on_Si": 0.45, "share_of_its_oxygens_on_Hf": 0.64}}, "Si_O_Si_bridges": 41, "oxygens_on_one_Si": 14, "O_O_bonds": 0}, "structure_from_the_learned_potentials": {"cell_angstrom": [10.5, 10.5, 29.0], "elements": "O O Si O O O O O O Si Si Si Si O O Si O Si O O O Si Si O O Si O O Si O O O O Si O Si Si O O Si O O O O O O O O Si O O O Si O O O O Si Si Si Si O Si Si O O O O O Si O O Hf O O Hf O Hf Hf O O O Hf Hf O O Hf O Hf O Hf O O O Hf O Hf O O O O O Hf O O O O O O O O O O O O O O O O Hf O O Hf Hf O O O Hf O O Hf Hf O O O Hf O O Hf Hf O Hf Hf Hf Ce O Ce Ce O O O O O O O Dy O O Ce O O Ce O O O Dy Ce", "tags": "11001001010010001110111011101010100111100110100101100101011000010011101021212121212121112222221211111221222211121111211111121122221122221221212211111111111111111111111", "positions_angstrom": [[8.982, 4.57, 11.33], [4.38, 8.431, 9.702], [0.344, 5.976, 6.018], [9.718, 9.804, 5.207], [4.604, 2.375, 10.148], [4.152, 6.838, 7.705], [7.251, 0.693, 5.091], [0.14, 7.612, 11.89], [0.529, 8.757, 7.325], [8.377, 0.924, 12.823], [0.458, 9.596, 8.698], [3.5, 6.407, 6.278], [5.596, 5.223, 12.224], [6.832, 5.11, 6.568], [0.654, 3.058, 7.75], [5.507, 4.121, 6.437], [7.0, 10.21, 9.588], [0.931, 7.368, 10.47], [7.91, 6.216, 8.705], [6.113, 8.684, 7.711], [1.953, 2.118, 10.04], [5.578, 3.538, 9.575], [8.869, 7.427, 9.327], [4.323, 5.068, 5.821], [3.317, 8.325, 12.17], [4.225, 9.14, 11.154], [6.166, 4.038, 13.223], [5.189, 3.599, 7.945], [0.636, 2.119, 9.085], [5.562, 2.706, 5.565], [9.418, 8.974, 9.092], [8.28, 10.356, 7.294], [0.296, 10.067, 15.503], [6.818, 10.139, 7.978], [4.544, 0.043, 5.175], [3.328, 1.688, 10.871], [2.976, 1.363, 13.916], [8.317, 10.046, 11.913], [1.364, 8.847, 9.826], [5.759, 1.071, 5.728], [3.595, 9.379, 7.325], [6.795, 6.311, 12.348], [7.202, 3.262, 9.659], [9.48, 6.137, 6.948], [3.179, 2.12, 12.442], [8.721, 3.647, 7.298], [3.735, 7.748, 5.316], [2.106, 6.363, 10.827], [0.486, 8.895, 5.691], [9.788, 2.448, 9.932], [7.953, 7.83, 10.673], [1.92, 6.02, 6.496], [4.563, 8.34, 8.129], [6.782, 5.832, 15.266], [1.916, 9.595, 5.246], [5.358, 4.763, 10.658], [0.292, 7.362, 5.122], [7.231, 9.335, 10.946], [8.495, 3.17, 10.678], [8.717, 0.44, 5.823], [3.476, 9.358, 5.697], [0.119, 4.393, 5.54], [10.071, 3.192, 6.534], [7.101, 4.396, 14.519], [9.642, 1.796, 5.821], [0.574, 0.648, 8.321], [9.123, 7.546, 13.949], [3.591, 0.106, 10.841], [6.384, 0.78, 20.147], [8.234, 5.179, 7.435], [7.996, 2.19, 11.879], [5.866, 0.78, 7.324], [6.586, 5.943, 22.382], [7.033, 3.244, 19.626], [4.837, 7.056, 22.091], [8.752, 6.346, 12.418], [6.584, 4.57, 23.854], [4.856, 6.693, 19.464], [1.338, 3.279, 23.482], [5.238, 8.658, 19.408], [3.088, 4.57, 23.853], [4.548, 2.011, 18.291], [8.337, 8.53, 23.478], [4.978, 3.371, 19.747], [1.339, 9.785, 21.896], [3.199, 6.951, 17.837], [8.216, 1.503, 19.543], [0.525, 7.06, 17.172], [3.085, 5.943, 22.38], [3.086, 9.82, 23.854], [10.087, 0.696, 22.378], [10.086, 4.573, 23.855], [3.087, 2.129, 23.909], [6.587, 7.379, 23.907], [9.62, 8.036, 18.488], [1.338, 4.534, 21.898], [2.457, 6.583, 12.799], [6.929, 3.284, 15.633], [1.597, 4.38, 18.209], [10.039, 2.74, 15.726], [8.412, 8.363, 16.747], [8.335, 4.534, 21.9], [8.337, 3.279, 23.482], [8.665, 4.815, 14.039], [10.087, 2.131, 23.906], [3.086, 7.379, 23.905], [4.837, 1.808, 22.092], [10.087, 7.382, 23.906], [2.236, 10.454, 13.641], [9.975, 1.086, 13.143], [3.026, 3.163, 20.252], [8.335, 9.784, 21.894], [5.715, 10.302, 17.349], [8.654, 6.117, 18.126], [4.711, 4.79, 18.473], [2.983, 0.531, 20.296], [8.336, 7.059, 22.091], [3.075, 6.162, 20.285], [6.569, 5.896, 20.261], [6.795, 8.753, 17.886], [10.242, 5.663, 20.193], [2.855, 9.776, 18.143], [10.188, 1.012, 16.778], [6.586, 0.694, 22.382], [1.936, 2.324, 14.762], [9.439, 3.185, 19.296], [10.086, 9.822, 23.848], [1.338, 8.529, 23.478], [4.836, 9.781, 21.897], [1.338, 1.811, 22.091], [4.603, 0.057, 19.151], [8.37, 4.914, 19.669], [4.838, 4.532, 21.896], [6.587, 2.129, 23.908], [6.587, 9.82, 23.853], [4.837, 8.527, 23.481], [10.183, 0.823, 20.238], [8.336, 1.81, 22.091], [3.086, 0.694, 22.382], [1.6, 6.266, 18.867], [1.336, 7.059, 22.09], [1.313, 10.057, 19.584], [10.086, 5.945, 22.382], [4.838, 3.278, 23.48], [2.837, 2.892, 16.868], [1.063, 5.058, 13.37], [4.734, 6.073, 16.17], [1.048, 3.107, 19.955], [7.497, 0.742, 14.132], [1.236, 1.652, 17.95], [5.793, 9.241, 11.672], [1.56, 7.748, 14.326], [4.225, 1.357, 14.958], [3.398, 4.476, 15.786], [0.042, 9.804, 18.001], [8.948, 6.482, 15.837], [0.85, 8.099, 19.659], [4.22, 5.718, 12.934], [2.216, 8.583, 16.359], [8.104, 8.969, 19.313], [10.267, 6.638, 9.589], [0.134, 3.31, 13.819], [8.333, 1.077, 17.617], [3.99, 7.926, 15.514], [5.962, 6.96, 17.691], [6.268, 1.286, 15.766], [0.326, 9.356, 13.514]]}, "structure_after_r2SCAN": {"cell_angstrom": [10.5, 10.5, 29.0], "elements": "O O Si O O O O O O Si Si Si Si O O Si O Si O O O Si Si O O Si O O Si O O O O Si O Si Si O O Si O O O O O O O O Si O O O Si O O O O Si Si Si Si O Si Si O O O O O Si O O Hf O O Hf O Hf Hf O O O Hf Hf O O Hf O Hf O Hf O O O Hf O Hf O O O O O Hf O O O O O O O O O O O O O O O O Hf O O Hf Hf O O O Hf O O Hf Hf O O O Hf O O Hf Hf O Hf Hf Hf Ce O Ce Ce O O O O O O O Dy O O Ce O O Ce O O O Dy Ce", "tags": "11001001010010001110111011101010100111100110100101100101011000010011101021212121212121112222221211111221222211121111211111121122221122221221212211111111111111111111111", "positions_angstrom": [[9.001, 4.603, 11.165], [4.37, 8.42, 9.697], [0.344, 5.976, 6.018], [9.718, 9.804, 5.207], [4.565, 2.384, 10.18], [4.152, 6.838, 7.705], [7.251, 0.693, 5.091], [0.135, 7.555, 11.755], [0.529, 8.757, 7.325], [8.406, 0.968, 12.783], [0.458, 9.596, 8.698], [3.5, 6.407, 6.278], [5.594, 5.244, 12.112], [6.832, 5.11, 6.568], [0.654, 3.058, 7.75], [5.507, 4.121, 6.437], [6.96, 10.232, 9.586], [0.964, 7.326, 10.367], [7.9, 6.241, 8.683], [6.113, 8.684, 7.711], [1.92, 2.128, 10.052], [5.55, 3.514, 9.559], [8.873, 7.46, 9.274], [4.323, 5.068, 5.821], [3.194, 8.371, 12.104], [4.177, 9.148, 11.13], [6.189, 4.078, 13.115], [5.189, 3.599, 7.945], [0.625, 2.113, 9.073], [5.562, 2.706, 5.565], [9.421, 9.008, 9.083], [8.28, 10.356, 7.294], [0.178, 10.036, 15.294], [6.818, 10.139, 7.978], [4.544, 0.043, 5.175], [3.285, 1.684, 10.877], [2.963, 1.416, 14.004], [8.232, 10.092, 11.9], [1.384, 8.838, 9.793], [5.759, 1.071, 5.728], [3.595, 9.379, 7.325], [6.792, 6.322, 12.146], [7.168, 3.209, 9.643], [9.48, 6.137, 6.948], [3.063, 2.04, 12.455], [8.721, 3.647, 7.298], [3.735, 7.748, 5.316], [2.143, 6.333, 10.737], [0.486, 8.895, 5.691], [9.759, 2.41, 9.894], [7.947, 7.88, 10.611], [1.92, 6.02, 6.496], [4.563, 8.34, 8.129], [6.775, 6.06, 14.943], [1.916, 9.595, 5.246], [5.32, 4.78, 10.566], [0.292, 7.362, 5.122], [7.174, 9.346, 10.936], [8.489, 3.178, 10.617], [8.717, 0.44, 5.823], [3.476, 9.358, 5.697], [0.119, 4.393, 5.54], [10.071, 3.192, 6.534], [7.122, 4.562, 14.38], [9.642, 1.796, 5.821], [0.574, 0.648, 8.321], [9.047, 7.739, 13.667], [3.56, 0.109, 10.794], [6.278, 0.918, 19.826], [8.234, 5.179, 7.435], [8.055, 2.281, 11.903], [5.866, 0.78, 7.324], [6.35, 6.178, 22.008], [6.828, 3.414, 19.241], [4.601, 7.292, 21.717], [8.744, 6.37, 12.252], [6.348, 4.805, 23.48], [4.605, 6.967, 19.029], [1.102, 3.515, 23.108], [5.038, 8.865, 19.103], [2.852, 4.806, 23.479], [4.528, 2.248, 18.04], [8.101, 8.765, 23.104], [4.848, 3.806, 19.474], [1.103, 10.02, 21.521], [3.084, 7.193, 17.454], [8.054, 1.751, 19.258], [0.308, 7.184, 16.88], [2.85, 6.178, 22.005], [2.85, 10.055, 23.48], [9.851, 0.932, 22.004], [9.851, 4.808, 23.48], [2.851, 2.365, 23.534], [6.351, 7.615, 23.533], [9.467, 8.044, 18.342], [1.102, 4.769, 21.524], [2.448, 6.582, 12.734], [6.868, 3.594, 15.608], [1.362, 4.544, 17.856], [9.775, 2.718, 15.395], [8.297, 8.538, 16.521], [8.099, 4.77, 21.525], [8.101, 3.514, 23.107], [8.688, 4.918, 13.874], [9.851, 2.366, 23.532], [2.85, 7.614, 23.53], [4.601, 2.043, 21.717], [9.851, 7.618, 23.532], [2.459, 10.382, 14.004], [10.037, 1.034, 12.953], [2.888, 3.37, 19.721], [8.099, 10.019, 21.52], [5.562, 10.47, 17.102], [8.375, 6.18, 17.687], [4.454, 4.957, 17.965], [2.775, 0.787, 19.928], [8.1, 7.294, 21.716], [2.902, 6.297, 19.899], [6.197, 5.926, 19.85], [6.675, 8.905, 17.6], [9.871, 6.192, 19.764], [2.714, 10.04, 17.758], [10.035, 1.02, 16.51], [6.35, 0.929, 22.007], [1.804, 2.318, 14.754], [9.26, 3.461, 19.063], [9.85, 10.058, 23.473], [1.102, 8.765, 23.104], [4.6, 10.016, 21.523], [1.102, 2.046, 21.717], [4.486, 0.303, 18.905], [8.115, 5.129, 19.292], [4.602, 4.767, 21.522], [6.352, 2.365, 23.533], [6.351, 10.056, 23.479], [4.601, 8.762, 23.106], [9.992, 1.077, 19.898], [8.1, 2.046, 21.716], [2.85, 0.929, 22.008], [1.492, 6.464, 18.41], [1.1, 7.295, 21.715], [1.138, 10.254, 19.212], [9.85, 6.18, 22.008], [4.602, 3.514, 23.106], [2.836, 3.11, 16.774], [1.035, 5.101, 13.181], [4.709, 6.076, 15.79], [0.87, 3.227, 19.601], [7.612, 0.881, 14.154], [1.017, 1.76, 17.671], [5.739, 9.232, 11.67], [1.415, 7.754, 14.157], [4.24, 1.695, 14.962], [3.146, 4.644, 15.474], [-0.31, 9.939, 17.836], [8.951, 6.712, 15.607], [0.872, 8.285, 19.262], [4.238, 5.743, 12.845], [2.349, 8.869, 15.938], [7.86, 8.798, 19.127], [10.277, 6.654, 9.47], [0.102, 3.339, 13.655], [8.156, 1.238, 17.344], [3.917, 7.837, 14.996], [5.776, 7.175, 17.321], [6.31, 1.541, 15.731], [0.24, 9.332, 13.312]]}, "notes_on_the_results": {"known_limit": "Where our DFT code holds a lanthanide's 4f shell in the core, it uses pslibrary's PAW files with an added f projector. That projector was set by agreement with VASP, so a repeat in VASP isn't wholly independent. "}, "run_times": ["melt and quench of 2 cells with the learned potential PET-MAD, 64 runs (167 atoms): 2,269 to 6,037 s each on 4 vCPUs (AMD EPYC, Intel Xeon).", "r²SCAN relaxation in our DFT code, 127 runs (167 atoms): 453 to 4,989 s each on 16 vCPUs (AMD EPYC, Intel Xeon).", "HSE06 single point in our DFT code, 4 runs (167 atoms): 740 to 1,771 s each on 16 vCPUs (Intel Xeon).", "r²SCAN relaxation in our DFT code, with no result as it passed its time limit: 21,604 s on 16 vCPUs (Intel Xeon)."]}